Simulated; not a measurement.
{"formula": "Y2Ni3RuSi4", "space_group": "P-4m2", "property": "orbital make-up of the electronic states", "method": {"name": "r²SCAN, with Löwdin's projections of the states", "program": "our DFT code", "known_error": "In our tests on 61 crystals, our DFT code and VASP agreed within 0.05 eV on a centre and 1 point on a share nine times in ten, but another choice of orbitals often changes a share by 10 to 60% of itself, and typically moves a centre by 0.1 eV, or by 0.3 for an early metal's d and 0.7 for a metal's p."}, "notes": ["Our DFT code projects the states on free atoms' orbitals, made orthogonal by Löwdin's method, and our own script averages over energy, so counts and shares are approximate.", "A shell's centre is the mean energy of the middle 80% of its filled states, over all its element's atoms, and its marks are the means around their 10% and 90% points. Its count includes its share of the bonds, so a formally empty shell has one too.", "Energies are from the Fermi level, and states are counted down to −12 eV, or −17 for Y 4d and Si 3p. A shell may have gaps between its marks, so its centre is a mean and needn't be a level. Weight in a distant band can pull a mark far out, and the centre too.", "Densities of states are of both spins, and are converged to about 5%, except beside narrow peaks and in dips. Those at the Fermi level are averaged over about 0.1 eV, so beside a steep edge they take in its tail.", "The rest of the states lies in shells that aren't named, such as most elements' outer s, or in no orbital, as between the atoms. Most metals' empty p shells aren't projected on, so their neighbours' counts and shares take in part of that weight.", "The d shell of Y is wide enough to take in part of the neighbours' states, so its weight in the filled states and at the Fermi level can be too high."], "structure": {"cell": {"a": 3.95, "c": 9.63}, "sites": [["Y", "2g", 0, 0.5, 0.2589], ["Ni", "1a", 0, 0, 0], ["Ni", "2g", 0, 0.5, 0.6243], ["Ru", "1b", 0.5, 0.5, 0], ["Si", "1c", 0.5, 0.5, 0.5], ["Si", "1d", 0, 0, 0.5], ["Si", "2g", 0, 0.5, 0.8662]], "relaxed_in": "r²SCAN", "starting_structure": "a calculated one from the Alexandria database"}, "values": {"filled_shells": {"Y 4d": {"electrons_per_atom": 2.2, "centre_eV": -2.99, "lower_mark_eV": -8.0, "upper_mark_eV": -0.5}, "Ni 3d": {"electrons_per_atom": 8.9, "centre_eV": -2.52, "lower_mark_eV": -4.1, "upper_mark_eV": -1.3}, "Ru 4d": {"electrons_per_atom": 7.5, "centre_eV": -2.79, "lower_mark_eV": -5.3, "upper_mark_eV": -1.0}, "Si 3p": {"electrons_per_atom": 2.9, "centre_eV": -3.75, "lower_mark_eV": -6.8, "upper_mark_eV": -1.0}}, "states_at_the_fermi_level_per_eV_per_atom": 0.32, "mean_states_per_eV_per_atom_in_ranges_from_the_fermi_level": {"−1.5 to 0 eV": 0.63, "−0.3 to 0 eV": 0.32, "0 to 0.3 eV": 0.36, "0 to 1.5 eV": 0.4}, "shares_at_the_fermi_level_percent": {"Y 4d": 31, "Si 3p": 24, "Ni 3d": 21, "Ru 4d": 14, "the rest": 10}, "states_at_the_fermi_level_per_eV_per_atom_of_its_element": {"Y 4d": 0.49, "Ni 3d": 0.23, "Ru 4d": 0.44, "Si 3p": 0.2}}, "ground_state": {"method": "r²SCAN", "program": "our DFT code", "energy_above_hull_meV_per_atom": 0, "magnetic_order": "none"}, "notes_on_the_results": {"notes": ["Within 1.5 eV of the Fermi level the density of states, per eV and atom and averaged over about 0.1 eV, is highest (1.14) at the lower end of that range. Within 1.5 eV of the Fermi level it is lowest (0.31) at −0.05 eV."]}, "run_times": {"this_property": ["Our DFT code, r²SCAN single point with density of states (10 atoms, 324 k-points, 2,023-point k-mesh for the density of states): 24 s on 16 vCPUs (AMD EPYC)."]}}